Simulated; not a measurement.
{"material": "amorphous Si₃₉Te₆₁", "nominal_atomic_percent": {"Si": 39.0, "Te": 61.0}, "how_its_cells_were_made": "A learned potential (a NEP) cooled 6 melts of about 100 atoms (starting temperature 1200 K) at 0.7 K/ps, under 0.3 GPa, and another, PET-MAD, annealed them. VASP, in r²SCAN+rVV10 without spin, then relaxed each glass's atoms and volume at 0 K. The melts were cooled under a load, which was chosen to bring six trial glasses near their measured densities. So fast a quench leaves more disorder than a real glass has, and the composition may really crystallise or unmix.", "cell": "Number 4 of 6. One cell's values scatter about the glass's.", "atoms_in_the_cell": {"Si": 39, "Te": 61}, "structure": {"method": "A learned potential's quench, last relaxed in r²SCAN+rVV10 by our DFT code.", "cubic_cell_side_angstrom": 15.014, "positions_angstrom": {"Si": [[12.41, 14.75, 4.55], [13.65, 5.05, 3.98], [4.84, 9.06, 5.36], [14.17, 6.65, 0.65], [13.33, 5.59, 7.61], [2.92, 14.79, 9.74], [13.84, 13.68, 6.06], [4.54, 0.55, 3.35], [4.52, 2.14, 0.53], [0.43, 11.63, 12.09], [5.29, 3.48, 12.71], [14.09, 12.02, 1.4], [5.34, 12.21, 11.37], [4.59, 3.33, 9.24], [6.28, 12.8, 9.32], [0.27, 10.39, 0.16], [4.64, 7.84, 1.79], [0.2, 11.91, 8.38], [10.73, 2.0, 12.69], [10.03, 9.94, 9.91], [0.72, 14.02, 9.25], [8.48, 9.17, 1.81], [11.27, 13.88, 2.65], [11.65, 2.89, 1.33], [10.19, 2.32, 4.29], [0.84, 8.3, 1.12], [3.6, 9.27, 3.35], [12.31, 3.16, 3.57], [0.2, 12.23, 4.81], [11.94, 6.89, 1.52], [5.35, 7.19, 8.47], [6.2, 9.08, 9.6], [8.92, 13.26, 11.84], [6.89, 2.42, 5.9], [4.33, 5.61, 9.91], [11.41, 3.73, 9.42], [1.8, 13.03, 3.32], [6.48, 7.48, 4.89], [6.84, 10.84, 8.12]], "Te": [[10.23, 5.01, 1.19], [1.56, 10.99, 6.47], [10.92, 11.75, 11.49], [7.26, 6.35, 7.02], [13.76, 4.48, 9.84], [9.49, 12.52, 3.86], [10.75, 8.95, 0.62], [1.29, 8.31, 3.63], [3.57, 2.8, 2.76], [1.84, 6.12, 9.82], [6.56, 8.5, 0.26], [10.48, 0.56, 6.07], [12.82, 2.16, 14.24], [14.49, 13.9, 11.49], [0.18, 5.03, 5.97], [5.29, 5.91, 3.3], [2.76, 14.68, 4.89], [12.44, 7.24, 3.99], [8.77, 8.24, 4.11], [13.98, 5.88, 13.29], [11.46, 1.34, 10.37], [5.85, 11.3, 5.81], [11.96, 12.96, 0.37], [13.36, 8.13, 7.61], [9.29, 10.57, 7.59], [14.82, 0.57, 7.48], [9.85, 1.05, 2.02], [8.21, 3.89, 4.21], [4.5, 13.95, 7.96], [9.14, 0.16, 13.5], [5.36, 5.95, 12.18], [8.32, 2.26, 7.84], [8.3, 14.24, 9.61], [2.92, 7.31, 15.01], [3.39, 7.96, 7.11], [7.12, 12.08, 13.15], [7.97, 11.65, 1.76], [4.55, 3.12, 6.68], [11.13, 4.44, 6.99], [0.55, 7.69, 11.86], [6.66, 3.28, 14.81], [0.06, 4.65, 1.91], [12.19, 8.57, 10.06], [9.85, 4.42, 12.83], [4.49, 9.81, 11.33], [9.44, 5.0, 10.2], [3.02, 2.7, 13.61], [13.75, 10.02, 13.18], [4.84, 14.66, 1.0], [3.63, 11.55, 2.29], [6.72, 0.24, 4.59], [8.23, 8.57, 11.01], [0.52, 14.09, 1.47], [3.72, 14.04, 12.03], [13.34, 11.05, 3.61], [6.33, 2.25, 10.74], [2.16, 11.53, 13.93], [2.35, 2.29, 9.81], [14.11, 1.5, 4.01], [1.25, 10.41, 10.04], [12.78, 12.04, 7.67]]}}, "density": {"method": "The volume that VASP's r²SCAN+rVV10 gave after the learned potential's quench.", "known_error": "It was about 4% under the measured density in 32 chalcogenide glasses and films.", "g_per_cm3": 4.36}, "thermal_conductivity": {"method": "Calculated by the harmonic theory of Allen and Feldman, in r²SCAN+rVV10 without spin, by our plane-wave PAW DFT code. That relaxed the cell's atoms again at its volume, to 0.003 eV/Å, and found its force constants by perturbation theory, at 300 eV and Γ. They were interpolated to 4×4×4 wavevectors, with the long-ranged forces of the Born charges. A mode's diffusivity sums its couplings to the others by the heat flux, and we gave that sum's delta function a Gaussian's standard deviation of 0.37 meV, which is four spacings of the lower half of the modes. The modes have Bose–Einstein statistics, and the structure is frozen at every temperature. Anharmonicity, the long free paths of sound waves, any electrons' heat and a film's interfaces are left out.", "known_error": "It usually reads low, and it failed its check on changes. For about 35 chalcogenide glasses and films at room temperature, it gave a median of about 0.75 of the measured value, and 0.6 to 1.15 for eight in ten. Most bulk selenides read about 0.7, as did Ge₂Sb₂Te₅, the best-measured film, while one laboratory's films and two Te-rich glasses mostly read high. It followed the changes among bulk Ge–Ga–Se glasses, but among like tellurides it did worse than assuming none. Other temperatures are unchecked, and many such glasses soften or crystallise below 600 K.", "at_300_k_w_per_m_k": 0.133, "along_x_y_and_z_at_300_k_w_per_m_k": [0.113, 0.137, 0.15], "by_temperature_w_per_m_k": {"100 K": 0.117, "150 K": 0.125, "200 K": 0.129, "250 K": 0.131, "300 K": 0.133, "400 K": 0.135, "500 K": 0.135, "600 K": 0.136}}, "dielectric_response": {"method": "Perturbation theory in r²SCAN+rVV10 by our DFT code, on one shifted k-point, with the ions' part from the harmonic modes at Γ. One soft mode can dominate that part in a cell.", "known_error": "These weren't checked against measurements, and defect levels in a quenched cell's gap can inflate them. In 99 chalcogenide cells the electronic constant was a median 6% above that of a method in VASP, and the static one 9%.", "electronic_dielectric_constant": 8.82, "static_dielectric_constant": 11.0, "mean_born_charges_e": {"Si": 1.47, "Te": -0.94}}, "run_times": ["r²SCAN+rVV10 relaxation, perturbation theory with a field and Allen–Feldman sums in our DFT code (100 atoms): 894 s on 16 vCPUs (AMD EPYC)."]}